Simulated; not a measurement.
{"formula": "TiMnRhSi", "space_group": "F-43m", "property": "barrier to an atom's migration", "of": {"atom": "Mn", "mechanism": "interstitial", "path": "the easiest"}, "method": {"name": "r²SCAN in a supercell, on paths from nudged elastic bands in the learned potential PET-OMat", "program": "The DFT code, with UPET 0.3.1 and ASE 3.30 for the paths", "known_error": "For insulators' own interstitials we have compared only four barriers with measurements, and plain r²SCAN was 0.2 to 0.4 eV too low for F in three fluorites, and 0.06 for Ag in AgBr."}, "notes": ["The barrier is the least energy, above the lowest form of one isolated interstitial, at which the hops that were found join into an endless path. The energy to make the interstitial, its binding to other defects, and zero-point motion are left out.", "The potential's own figures and the hops' lengths come from structures that the learned potential PET-OMat relaxed and DFT didn't. The potential was trained on PBE.", "Within one search, any second potential only recalculates the energies, with no atom moved, and its figures aren't given here.", "The search follows a limited number of forms and hops, and can miss a lower path.", "Fixed settings of the search for hops, unless a run says otherwise: BFGS relaxes the defect's forms to 0.015 eV/Å or for 150 steps, whichever comes first. Each hop is first relaxed halfway along, in up to 5 of the roomiest ways past the atoms in between. Only hops that may bear on a barrier, and a few more, get a band, by one of those ways. Another way gets one only if its middle lies below that band's top, so a lower way can be missed. A band starts with 5 to 9 images between its ends, and has springs of 1 eV/Å² and the improved tangent. FIRE moves it to 0.3 eV/Å or for 25 steps, and then, with its top image climbing and looser limits for the others, to 0.04 eV/Å or for 80 steps. A band that passes a resting place is split there. A top image that hasn't settled is then moved on its own, by BFGS. A hop is given up if its ends relax to other places, if over 0.12 eV/Å is left on its top image, or if an atom jumps over 2.2 Å between images. In a larger cell BFGS relaxes each form and saddle to 0.01 eV/Å or for 110 steps, with a saddle kept from moving along its unstable mode, or along its band if none is found. It counts as lost there if its fastest atom's distance to one of its 4 nearest neighbours changes by over 0.3 Å. Any band still running 120 minutes into the search is stopped, and so is any relaxation at 180 minutes.", "Fixed settings of the denser bands in PET-OMat: up to 12 hops that still have no saddle, and may decide the easiest path or the barrier that was asked for, get such bands from two starts, and keep the lower. Those have 7 to 35 images between their ends, whatever number the run has set, and springs of 5 eV/Å². FIRE moves them whole for up to 250 steps, and only then do their top images climb, by BFGS. They are given up 220 minutes into the search, and in this potential the search's other two limits on time are 180 minutes longer than usual.", "Fixed settings of DFT's correction of a hop: it takes up to 10 quasi-Newton steps, which start from the potential's force constants and move no atom over 0.2 Å. They end once the next is predicted to change the energy by under 0.02 eV, or 0.06 after the last that is allowed, and that change is added. A saddle whose first forces reach 0.15 eV/Å (rms) is also tested by a step off it, if any step is left.", "The remaining notes are on the crystal's structure and ground state.", "In an intermetallic compound, boride, carbide or silicide of a transition metal, the gap in r²SCAN can be too wide as well as too narrow."], "caution": "Some of these results are doubtful; see the notes after them.", "values": {"barrier_eV": 0.63, "path_crosses_the_crystal": "in all three directions", "hops_calculated_in_DFT": [{"between": "form A and form A", "length_Å": 1.7, "direction": "along ⟨110⟩", "saddle_above_the_lowest_form_eV": 0.63}], "energy_above_the_lowest_form_eV": {"form B": 0.0, "form A": 0.15}, "neighbours_of_the_moving_atom": {"at_the_limiting_saddle": "1 Ti at 2.03 Å, 1 Mn at 2.04 Å, 1 Rh at 2.08 Å and 1 Si at 2.08 Å", "nearest_other_atom_there": "Ti at 2.53 Å", "nearest_Ti_there_had_they_not_moved": "1.75 Å"}, "by_the_learned_potential_alone": {"barrier_without_size_correction_eV": 0.51, "energies_along_the_limiting_hop_without_size_correction_eV": [0.01, 0.11, 0.4, 0.51, 0.48, 0.51, 0.35, 0.1, 0.0], "limiting_hop_bows_by_Å": 0.6}}, "structure": {"cell": {"a": 5.856}, "sites": [["Ti", "4a", 0, 0, 0], ["Mn", "4c", 0.25, 0.25, 0.25], ["Rh", "4d", 0.75, 0.75, 0.75], ["Si", "4b", 0.5, 0.5, 0.5]], "relaxed_in": "r²SCAN", "starting_structure": "a calculated one from the Open Quantum Materials Database"}, "ground_state": {"method": "r²SCAN", "program": "dft", "energy_above_hull_meV_per_atom": 65, "magnetic_order": "none"}, "notes_on_the_results": {"notes": ["The supercell has 64 atoms and repeats every 10.1 Å, with the crystal's lattice held. The supercell is neutral, but its interstitial may pass charge to the crystal's bands, and a real one may be charged. PET-MAD was tried first, but didn't reach the saddle of a hop that might decide the barrier.", "As the potential relaxes it in this supercell, without DFT, the interstitial can rest in several forms. Form A is at (0.17, 0.17, 0.46), with 1 Mn at 1.91 Å, 1 Si at 2.02 Å and 1 Rh at 2.16 Å. Form B, which is 0.10 eV higher, is at (0.14, 0.25, 0.36), with 1 Mn at 1.87 Å, 1 Ti at 2.08 Å and 1 Si at 2.15 Å.", "The potential's figures are counted from its own lowest form, which it puts 0.10 eV below the one that is lowest in r²SCAN.", "The path also needs 2 other kinds of hop, with lower saddles, which this calculation left to the potential.", "The barrier isn't corrected for the strain between the defect and its periodic copies, which is often worth 0.1 eV. The potential's correction, from a cell of 256 atoms (16.6 Å), wasn't applied, since the potential misses r²SCAN's energy for a form or saddle here by over 0.2 eV. With the larger cell's energies, the potential's own barrier would go from 0.51 to 0.67 eV. No elastic band was run there, and its forms and saddles were only relaxed again, so one of them may have turned into another.", "In the potential, and before any correction for the cell's size, the limiting hop has a resting place on the way, 0.04 eV below the saddle.", "The supercell's net moment is 1.0 μB with the interstitial at rest, and 1.0 at the saddle, where the moving Mn has 0.6. Each was started from one pattern of spins, and other states of the spins or orbitals, which weren't searched, could shift the barrier.", "On the potential's interstitial and saddle, r²SCAN found forces of 0.25 eV/Å (rms). Relaxing them in r²SCAN moved atoms by up to 0.13 Å. That took 1 step for the interstitial and 10 steps for the saddle.", "Of 12 candidate hops, the potential has a finished band for 9. The search dropped 1 of the 12 beforehand, for lying over about 5 eV halfway or for sliding to another resting place. With no correction for the cell's size, it has the limiting hop's top at 0.51 eV. The lowest hops that this calculation left to the potential are one from form B to form B, in which 2 atoms move together, by 0.95 and 0.95 Å, with its top at 0.17 eV; one from form A to form A, of 1.36 Å along ⟨110⟩, at 0.17 eV; one from form B to form A, in which 2 atoms move together, by 1.42 and 0.95 Å, at 0.18 eV. Those with no finished band include one from form B to form B, in which 2 atoms move, by 0.95 and 0.95 Å, whose roughly relaxed middle lies at 0.11 eV."]}, "run_times": {"this_property": ["The learned potential PET-MAD, relaxations and nudged elastic bands for an interstitial's hops, then single points of the smaller cell in PET-OMat (65 atoms, at least 19 paths, minima and saddles relaxed again with 257 atoms): 4.3 h on 16 vCPUs (AMD EPYC).", "The learned potential PET-OMat, relaxations and nudged elastic bands for an interstitial's hops, then single points of the smaller cell in PET-MAD (65 atoms, at least 9 paths, minima and saddles relaxed again with 257 atoms): 17 min on 16 vCPUs (AMD EPYC).", "The learned potential PET-OMat, finite-difference Hessian to precondition DFT's steps, 3 runs (65 atoms): 45 to 47 s each on 4 vCPUs (AMD EPYC), summing to 2.3 min.", "r²SCAN single point, 15 runs (65 atoms, 2×2×2 k-mesh, spin-polarised): 18 to 91 s each on 16 vCPUs, summing to 11 min.", "Together these used 76 vCPU-hours."]}}